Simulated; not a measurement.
{"formula": "TmAl3", "space_group": "Pm-3m", "property": "Raman spectrum", "method": {"name": "harmonic modes at Γ, from force constants by perturbation theory in r²SCAN", "program": "Our DFT code, with our own scripts for the modes and their symmetries", "known_error": "In our tests on 8 metals, half of 23 measured Raman lines were met within 2.1%, but three were 13 to 15% off."}, "notes": ["The k-points can move a metal's low modes far: in our tests a denser mesh raised one by half in one metal, and made a large imaginary one real in another.", "Our tests of these vibrations against measurement had no crystal with a partly filled 4f shell in the core.", "The remaining notes are on the crystal's structure and ground state.", "Tm is calculated as trivalent, with its 4f electrons held in the core, so their moment and levels are left out. Its PAW file is pslibrary's, regenerated with an added f projector that was set by agreement with VASP."], "structure": {"cell": {"a": 4.195}, "sites": [["Tm", "1a", 0, 0, 0], ["Al", "3c", 0, 0.5, 0.5]], "relaxed_in": "r²SCAN", "starting_structure": "a calculated one from the Materials Project"}, "values": {"lines_allowed_by_symmetry": 0, "strongest_line_cm-1": null, "strongest_line_percent_of_area": null, "strongest_line_efficiency_1e-9_per_cm_per_sr": 0, "total_efficiency_1e-9_per_cm_per_sr": 0, "lines": [], "optical_modes_by_where_symmetry_allows_them": {"infrared": "2T1u", "neither Raman nor infrared": "T2u"}}, "ground_state": {"method": "r²SCAN", "program": "our DFT code", "energy_above_hull_meV_per_atom": 0, "magnetic_order_without_4f_moments": "none"}, "notes_on_the_results": {"notes": ["There is no first-order Raman line. Weaker scattering by pairs of phonons isn't calculated.", "A separate calculation of its harmonic spectrum, by frozen waves, found no imaginary mode at its own wavevectors."]}, "run_times": {"this_property": ["Our DFT code, r²SCAN DFPT Γ-point phonons with their ground state (4 atoms, 2,916 k-points): 60 s on 16 vCPUs (Intel Xeon)."]}}